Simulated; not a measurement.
{"formula": "Na6O(AsO4)Cl", "space_group": "F-43m", "property": "Bader charges", "method": {"name": "r²SCAN, with Bader's analysis of the density", "program": "our DFT code", "known_error": "In our tests on over 100 crystals, our DFT code's and VASP's mean charges of an element differed by 0.01 e in the median, and by about 0.3 e at most, in perchlorates, where our DFT code's match a calculation with all the electrons."}, "notes": ["Sites are numbered by element in the order of the structure's list, and are given only where an element's atoms differ by 0.05 e or more.", "A Bader charge is not an oxidation state: in a salt it's usually smaller, and in an alloy it also counts how the atoms share the space.", "Our own script averages the atoms' charges, and gives any maximum of the density on a bond between two like atoms of a non-metal or metalloid to those atoms.", "The remaining notes are on the crystal's structure and ground state.", "The gap in r²SCAN is typically 20 to 30% too narrow, by our tests."], "structure": {"cell": {"a": 9.506}, "sites": [["Na", "24f", 0.235, 0, 0], ["As", "4c", 0.25, 0.25, 0.25], ["O", "4a", 0, 0, 0], ["O", "16e", 0.353, 0.353, 0.353], ["Cl", "4d", 0.75, 0.75, 0.75]], "relaxed_in": "r²SCAN", "starting_structure": "a calculated one, made by putting other elements into a structure from the Materials Project or the Crystallography Open Database and relaxing it with the learned potential PET-OMat"}, "values": {"mean_charges_e": {"Na": 0.87, "As": 2.78, "O": -1.41, "Cl": -0.92}, "charges_of_unlike_sites_e": {"O1": -1.61, "O2": -1.36}, "mean_basin_volumes_Å3": {"Na": 9.7, "As": 8.0, "O": 20.6, "Cl": 44.3}}, "ground_state": {"method": "r²SCAN", "program": "our DFT code", "energy_above_hull_meV_per_atom": 19, "magnetic_order": "none"}, "run_times": {"this_property": ["Our DFT code, r²SCAN single point with Bader charges (13 atoms, 6×6×6 k-mesh): 15 s on 4 vCPUs (Intel Xeon)."]}}